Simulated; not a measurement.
{"formula": "WPt6Ga", "space_group": "P4/mmm", "property": "Bader charges", "method": {"name": "r²SCAN, with Bader's analysis of the density", "program": "our DFT code", "known_error": "In our tests on over 100 crystals, our DFT code's and VASP's mean charges of an element differed by 0.01 e in the median, and by about 0.3 e at most, in perchlorates, where our DFT code's match a calculation with all the electrons."}, "notes": ["A Bader charge is not an oxidation state: in a salt it's usually smaller, and in an alloy it also counts how the atoms share the space.", "Our own script averages the atoms' charges, and gives any maximum of the density on a bond between two like atoms of a non-metal or metalloid to those atoms.", "Electrons between the atoms, as in an electride, count as an atom's unless the density has a maximum there.", "The values leave out spin–orbit coupling."], "caution": "The crystal's structure or ground state is in some doubt; see the notes after the results.", "values": {"mean_charges_e": {"W": 1.42, "Pt": -0.39, "Ga": 0.91}, "mean_basin_volumes_Å3": {"W": 12.4, "Pt": 16.3, "Ga": 11.0}}, "structure": {"cell": {"a": 3.924, "c": 7.885}, "sites": [["W", "1a", 0, 0, 0], ["Pt", "1c", 0.5, 0.5, 0], ["Pt", "1d", 0.5, 0.5, 0.5], ["Pt", "4i", 0, 0.5, 0.2442], ["Ga", "1b", 0, 0, 0.5]], "relaxed_in": "r²SCAN", "starting_structure": "a calculated one from the Alexandria database"}, "ground_state": {"method": "r²SCAN", "program": "our DFT code", "energy_above_hull_meV_per_atom": 60, "magnetic_order": "antiferromagnetic"}, "notes_on_the_results": {"notes": ["The remaining notes are on the crystal's structure and ground state.", "Only some starts reach its moments, and DFT often gives such a metal moments that the real one lacks, so this one's may not be real.", "The ground state leaves out spin–orbit coupling, which is strong on W, and can change or remove the moments, and with them the order and any gap."]}, "run_times": {"this_property": ["Our DFT code, r²SCAN single point with Bader charges (16 atoms, 392 k-points, spin-polarised): 45 s on 16 vCPUs (AMD EPYC)."]}}